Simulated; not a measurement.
{"formula": "Mg3ZnSe4", "space_group": "P-43m", "property": "point defect", "of": {"defect": "Li on Mg's site"}, "method": {"name": "HSE06 supercell at one k-point, with the atoms held where r²SCAN+rVV10 left them after a search in PBEsol, and corrected for its size", "program": "VASP 6.6.1, with our DFT code for the band gap and the permittivities, and pydefect 0.10.1 for the correction", "known_error": "Only two deep acceptors' levels were checked, which were 0.06 and 0.13 eV deeper than measured; it binds localised holes less deeply than our study in r²SCAN, by up to 2 eV in the widest gaps."}, "notes": ["Charges from +3 to −1 were calculated, in a supercell of 48 atoms whose images lie 10.1 Å apart. There, at one mean-value k-point, away from Γ, VASP relaxed 18 defect structures with PBEsol, and then, with r²SCAN+rVV10, the best at each charge that the defect held. A relaxation stops, often at its first step in the second functional, once it is predicted to gain under 4 meV more in the first or 8 meV in the second, and that gain is counted. One that runs out of steps may have up to 50 meV left. The size correction (after Kumagai and Oba) uses a static permittivity of 7.3.", "This Li has no valence electron left to give once the defect's charge is −1, so at +1 the further holes are on the host's atoms. Only the nearest neighbours are listed, so longer bonds may be left out.", "The remaining notes are on the crystal's structure and ground state.", "The gap in r²SCAN+rVV10 is typically 20 to 30% too narrow, by our tests."], "caution": "Some of these results are doubtful; see the notes after them.", "structure": {"cell": {"a": 5.857}, "sites": [["Mg", "3c", 0, 0.5, 0.5], ["Zn", "1a", 0, 0, 0], ["Se", "4e", 0.2434, 0.2434, 0.2434]], "relaxed_in": "r²SCAN+rVV10", "starting_structure": "a calculated one from the Alexandria database"}, "values": {"host_band_gap_eV": 3.25, "stable_charges": null, "transition_levels": [{"charges": "+1/-1", "above_valence_band_eV": null, "below_conduction_band_eV": null}]}, "ground_state": {"method": "r²SCAN+rVV10", "program": "our DFT code", "energy_above_hull_meV_per_atom": 31, "magnetic_order": "none"}, "notes_on_the_results": {"notes": ["VASP then ran HSE06 on four of the defect's structures and on the perfect cell, with the atoms held. Those are the states that were stable in r²SCAN or might become so, and the hybrid hasn't tested any other charge. The valence-band top is the perfect cell's highest level, moved by r²SCAN's step from its k-point to the true top, and the gap of 3.2 eV is HSE06's by our DFT code.", "As the Fermi level rises through the gap, the defect's charge seems to go from +1 to −1. (+1/−1) isn't settled: at a charge of 0, the study in r²SCAN, with self-interaction taken out, traps its hole, and the hybrid binds it less than that study does, and by under 0.6 eV if at all, on a structure from that study. Whatever that state's energy, the charges +1 and −1 cross 0.45 eV above the valence-band top and 2.80 eV below the conduction-band bottom, so the acceptor level is at least that deep. The charge of +1 may not be stable at all, since the state at a charge of 0 may lie lower.", "Counting from the valence-band top, the study from r²SCAN+rVV10's energies, in the same gap, has (0/−1) at 0.89 eV. That study's energy at a charge of 0 isn't plain r²SCAN's, whose self-interaction tends to spread a carrier. The trapped hole's energy is taken from its orbital, as calculated in the same structure without that carrier.", "At a charge of −1, it has 4 Se at 2.51 Å, where Mg had 4 Se at 2.56 Å. At a charge of +1, it has 4 Se at 2.39 to 2.57 Å, where Mg had 4 Se at 2.56 Å, and lies 0.5 Å off the site, and 2 Se atoms have moved 0.9 Å off their sites, and two Se have formed a bond of 2.43 Å.", "With self-interaction taken out, the study in r²SCAN traps a hole 0.89 eV from the valence-band top, at a charge of 0. Methods can differ by half an eV or more on such a carrier, even on one structure.", "These further numbers aren't settled. A state at a charge of 0 isn't counted, since a carrier is bound less than in r²SCAN with its self-interaction taken out. If it is counted, then by HSE06's own states, at +1, 0 and −1, the metastable (0/−1) lies 0.44 eV above the valence-band top.", "No starting structure put a second hole into the first one's distortion, so a state with two may lie lower than any here, which would deepen its level or add one.", "HSE06 often makes so wide a gap too narrow, by a few tenths of an eV or, in the widest, by over 2 eV, so levels may lie further from one edge or both than is given, and one just inside the true gap may be missed."]}, "run_times": {"this_property": ["Our DFT code, r²SCAN single point, 2 runs (8 atoms): 7 s (54 k-points) and 27 s (256 k-points) on 4 vCPUs.", "Our DFT code, r²SCAN single point with band energies, 3 runs (8 atoms): from 4 s (54 k-points, bands at 2 k-points) to 9 s (54 k-points, bands at 19 k-points) on 4 vCPUs, summing to 21 s.", "Our DFT code, HSE06 single point (8 atoms, 54 k-points): 9 s on 16 vCPUs (AMD EPYC).", "Our DFT code, r²SCAN DFPT Γ-point phonons, permittivity and Born charges with their ground state (8 atoms, 5×5×5 k-mesh, further k-points of its own for the field's response): 71 s on 4 vCPUs (Intel Xeon 6975P-C).", "pydefect, finite-size charge corrections, 26 runs: 2 to 5 s each on 4 vCPUs (AMD EPYC), summing to 82 s.", "Its runs, timed or not, include those on the perfect crystal, and the semilocal search for the defect's structures."]}}